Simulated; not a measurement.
{"formula": "Ti3In2Al", "space_group": "P4/mmm", "property": "optical response and colour of a metal", "method": {"name": "r²SCAN", "program": "dft", "known_error": "In our tests on 21 metals, its reflectance near 633 nm missed the measured one by 4 percentage points in the median, but by 19 to 28 in copper, TiN and AuAl₂, and in an earlier test by 38 in VN."}, "notes": ["The spectrum is that of independent particles, without local fields or spin–orbit coupling. The free electrons' damping isn't calculated, but taken as 0.1 eV. The transitions between bands are smeared by 0.1 eV, and their lifetimes, which would smooth peaks and dips, are left out.", "A reflectance is a flat surface's at normal incidence, and the colour is that of its mirror reflection in daylight. They and ε are means over polarisations. The film is free-standing and has that mean ε, and the sunlight is AM1.5G. The sphere is far smaller than the wavelength, and a value for a range is a mean over photon energy.", "These are the figures of the magnetic order that is given, and can change much with that order. The plasma energy and colour can be far off if the moments are false.", "The lowest plasmon is taken as the first energy at which ε₁ rises through zero with an ε₂ under 2, or under 5 if that zero is sharp. The strongest peak of energy loss can lie far higher. Over 8 eV ε₁ often grazes zero, so the plasmon can be many eV wide, and another zero could have counted. Its energy hasn't been tested against measurement.", "The remaining notes are on the crystal's structure and ground state.", "r²SCAN can give a metal moments that are too large, or that the real one lacks, and can choose the wrong order."], "caution": "The crystal's structure or ground state is in some doubt; see the notes after the results.", "structure": {"cell": {"a": 2.932, "c": 12.635}, "sites": [["Ti", "1a", 0, 0, 0], ["Ti", "2g", 0, 0, 0.3502], ["In", "2h", 0.5, 0.5, 0.1747], ["Al", "1d", 0.5, 0.5, 0.5]], "relaxed_in": "r²SCAN", "starting_structure": "a calculated one from the Alexandria database"}, "values": {"unscreened_plasma_energy_of_free_electrons_eV": 3.3, "least_unscreened_plasma_energy_over_polarisations_eV": 1.41, "polarisation_of_plasmon_and_onset": "across c", "lowest_plasmon_eV": 14.49, "interband_onset_eV": null, "reflectance_percent": {"450 nm": 47, "550 nm": 49, "633 nm": 51, "650 nm": 50}, "permittivity_at_633_nm": {"ε1": 2.2, "ε2": 18}, "interband_ε2": {"0.5 eV": 60, "0.75 eV": 35, "1 eV": 36, "1.25 eV": 24, "1.5 eV": 22, "2 eV": 18, "3 eV": 12, "5 eV": 14}, "colour_CIELAB": {"L*": 76, "a*": 0, "b*": 3, "C*": 3}, "sunlight_absorbed_by_an_opaque_piece_percent": 46, "daylight_through_a_10_nm_film_percent": 27, "width_of_hyperbolic_range_eV": 0.0, "absorption_of_a_small_sphere_in_water_um2_per_um3": {"400 to 700 nm": 16, "700 to 1350 nm": 6.1}, "mean_interband_ε2_from_800_to_2500_nm": 33}, "ground_state": {"method": "r²SCAN", "program": "dft", "energy_above_hull_meV_per_atom": 3, "magnetic_order": "antiferromagnetic", "kind_of_order_is_decided_in_this_method": false}, "notes_on_the_results": {"notes": ["The free electrons' plasma energy is 3.30 eV (3.9 across c and 1.4 along c). The plasmon is given for light polarised across c, where the crystal conducts best. That polarisation's ε₁ first rises through zero at 1.29 eV, but with an ε₂ of 21 that is too damped to count as a plasmon. The lowest zero that is sharp, or has little loss, is the plasmon at 14.49 eV.", "Up to 8 eV, the mean ε₂ of the transitions between bands has a local peak of 15 at 5.4 eV. For light polarised across c, the ε₂ of the transitions between bands is already over 1 at 0.3 eV, the lowest energy that is looked at, so no onset is given. A clear window, in which it stays under 1 just above the plasmon, is looked for only where the plasmon lies under 5 eV.", "At 633 nm, by axis, ε is 3.9 + 18i across c and −1.3 + 18i along c. Depending on the polarisation, it reflects 49% across c and 54% along c, a contrast of 5 points.", "Between 0.5 and 5 eV, a small sphere of it in water absorbs with its most prominent peak at 4.00 eV, where its cross-section for each volume is 32 μm² per μm³ and ε is 2.2 + 7.5i. The sphere's plasmon needs ε₁ near −3.5 and a small ε₂.", "From 1.29 eV to 3.02 eV, ε₁ is negative for one polarisation and positive for another, and that is the widest of several such stretches. But to count as hyperbolic it has to be larger in size than ε₂ in both, and no such range is 0.05 eV wide. Within that stretch it comes nearest at 1.67 eV, where ε is 2.8 + 18i across c and −3.3 + 22i along c.", "The remaining notes are on the crystal's structure and ground state.", "The magnetic order is undecided, since the lowest states are too close to rank with confidence."]}, "run_times": {"this_property": ["r²SCAN single point with independent-particle optics (12 atoms, 484 k-points, 161 bands, k·p interpolation between the k-points, spin-polarised): 2.0 min on 16 vCPUs (AMD EPYC)."]}}